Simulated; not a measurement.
{"formula": "Rb3YPu2Te6", "space_group": "C2/m", "property": "effective masses", "method": {"name": "r²SCAN+rVV10 without spin–orbit coupling or phonons, as the bare bands' conductivity masses, averaged over each edge's carriers at 300 K", "program": "The DFT code and BoltzTraP2 26.3.1", "known_error": "We have no test on magnets or on bands as narrow as its electrons', whose masses depend strongly on the functional, and whose real carriers often hop as small polarons."}, "notes": ["A carrier's mass is the harmonic mean over directions.", "The distance to the next band is the least at one k-point, among the states within 0.1 eV of the edge.", "The masses are averaged over magnetic domains.", "The moments are held in their order, which a real crystal may have lost at 300 K. Another order, even of nearly the same energy, can halve or double a heavy mass.", "Values are capped at 50 mₑ. A heavier mass is only rough, and the interpolation's noise can make it far too light.", "In reality an actinide's 5f bands are much changed by spin–orbit coupling and by correlation, which are left out, so the figures for any edge that is made of them are only a rough guide.", "The remaining notes are on the crystal's structure and ground state.", "A partly filled 5f shell has several states in r²SCAN, and a calculation can end in one that is up to 0.1 eV per atom above the lowest, with another gap and another ranking of the magnetic orders.", "With moments on an open 5f shell, the gap in r²SCAN+rVV10 was typically one to two thirds of HSE06's in our tests, both without spin–orbit coupling, which may narrow them.", "r²SCAN+rVV10 can choose the wrong magnetic order, or give one to a crystal that really has none."], "caution": "Some of these results are doubtful; see the notes after them.", "structure": {"cell": {"a": 7.919, "b": 13.733, "c": 8.79, "beta": 107.45}, "sites": [["Rb", "2a", 0, 0, 0], ["Rb", "4g", 0, 0.3317, 0], ["Y", "2d", 0, 0.5, 0.5], ["Pu", "4h", 0, 0.1664, 0.5], ["Te", "4i", 0.2402, 0, 0.704], ["Te", "8j", 0.2319, 0.3359, 0.7029]], "relaxed_in": "r²SCAN+rVV10", "starting_structure": "a calculated one from the Alexandria database"}, "values": {"electron_mass_mₑ": 24, "electron_masses_by_direction_mₑ": {"along b": 11, "at 2° from a": 32, "at 2° from the normal to the ab plane": "over 50"}, "electron_density_of_states_mass_mₑ": 12, "effective_density_of_conduction_states_at_300_K_per_cm3": 1.1e+21, "distance_to_the_next_conduction_band_of_its_spin_eV": 0.01, "hole_mass_mₑ": 0.79, "hole_masses_by_direction_mₑ": {"along b": 0.5, "at 4° from a": 0.63, "at 4° from the normal to the ab plane": 4.5}, "hole_density_of_states_mass_mₑ": 0.99, "effective_density_of_valence_states_at_300_K_per_cm3": 2.5e+19, "distance_to_the_next_valence_band_of_its_spin_eV": 0.08}, "ground_state": {"method": "r²SCAN+rVV10", "program": "dft", "energy_above_hull_meV_per_atom": 0, "magnetic_order": "antiferromagnetic", "kind_of_order_is_decided_in_this_method": false}, "notes_on_the_results": {"notes": ["Electrons: 11.3 mₑ along b, 31.7 at 2° from a and 260 at 2° from the normal to the ab plane, with a harmonic mean of 24.3. Their density-of-states mass, with all bands and valleys, is 12.4 mₑ. At the edge's own wavevector, the next band of its spin lies 0.07 eV higher. Among the states within 0.1 eV of the edge, that vertical distance falls to about 0.01 eV.", "The gap of these bands, 0.69 eV, is well under HSE06's, 1.96, so their edges may be other states than the real ones, or have other shapes.", "The magnetic cell is twice as large as the crystal's primitive cell. That folds the bands, so the next band can be the same one, brought from another wavevector.", "The remaining notes are on the crystal's structure and ground state.", "The ground state's moments on plutonium are the spins alone, without the orbital moments that spin–orbit coupling brings. The real moments on plutonium, and their order, may be quite different, or they may vanish.", "In its magnetic order, a distortion strains the crystal by up to 0.5%, which is averaged out in the structure that is given.", "The ground state's band edges weren't searched for again with spin–orbit coupling, so its gap with that may be too wide."]}, "run_times": {"this_property": ["r²SCAN+rVV10 single point with band energies, with its SCF unconverged, 12 runs (24 atoms, 72 k-points, spin-polarised): from 10 min (bands at 244 k-points) to 40 min (bands at 38 k-points) on 16 vCPUs (Intel Xeon), summing to 3.8 h.", "r²SCAN+rVV10 single point with band energies, 6 runs (24 atoms, 72 k-points, spin-polarised): from 19 min (bands at 78 k-points) to 26 min (bands at 320 k-points) on 32 vCPUs (Intel Xeon), summing to 2.3 h.", "BoltzTraP2, band interpolation and Boltzmann transport (24 atoms, 20 bands, 587 irreducible k-points): 24 s on 4 vCPUs (AMD EPYC).", "Together these used 134 vCPU-hours."]}}